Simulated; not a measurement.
{"formula": "Ca2Pt8P", "space_group": "Amm2", "property": "relaxed structure and formation energy", "method": {"name": "r²SCAN", "program": "our DFT code", "known_error": "On alloys and other crystals with few anions or none in our tests, it missed measured formation enthalpies by 0.05 eV per atom and volumes by 1.5% on average. Its competing phases and elements may have used any of our builds. Put on one zero, their energies agreed within 0.13 meV per atom in nine of ten, but about one magnetic run in fifty ended in another state."}, "notes": ["A learned potential took the relaxation's first steps, and DFT finished it. No distortion of lower symmetry was looked for, except any that an order of spins or orbitals brings, so the crystal may be unstable against one.", "The values with spin–orbit coupling rest on a further run, with no atom moved. All the others leave it out. In our tests on six compounds, our DFT code and VASP differed by 0.01 eV per atom on average in the coupling's effect on the formation energy.", "The hull is built from a list of measured and predicted phases of these elements, in the same method. Most of those were relaxed by a learned potential and then loosely by DFT, which in a few left the potential's cell as it was.", "In our tests the cohesive energies of 22 transition metals missed by 0.4 eV per atom on average, and a compound carries its elements' errors in proportion.", "The states at the Fermi level are averaged over about 0.1 eV.", "A label such as Pt1 counts that element's sites, in the structure's order.", "The formation energy is relative to fcc Ca, fcc Pt and black P (measured enthalpies usually start from red P or else from white P, which lies higher).", "Our list of phases has no other structure of this formula, so none was compared."], "values": {"formation_energy_eV_per_atom": -0.79, "energy_above_hull_meV_per_atom": 0, "cohesive_energy_eV_per_atom": 5.61, "band_gap_eV": 0.0, "states_at_fermi_level_per_eV_per_atom": 0.39, "unenhanced_sommerfeld_coefficient_mJ_per_K2_per_mol_of_atoms": 0.93, "density_g_per_cm3": 14.02, "volume_Å3_per_atom": 18.0, "magnetic_order": "none", "formation_energy_with_spin_orbit_eV_per_atom": -0.755, "band_gap_with_spin_orbit_eV": 0.0, "states_at_fermi_level_with_spin_orbit_per_eV_per_atom": 0.43, "dimensions_of_bonding": 3, "is_polar": true, "nearest_neighbours_Å": {"Pt–P": 2.18, "Pt–Pt": 2.65, "Ca–Pt": 3.01}, "neighbours": {"Ca": "15 Pt at 3.01 to 3.47 Å and 2 P at 3.33 Å", "Pt1": "2 P at 2.42 Å (122° apart), 6 Pt (4 at 2.85 and 2 at 2.94 Å) and 4 Ca (2 at 3.37 and 2 at 3.47 Å)", "Pt2": "1 P at 2.18 Å, 4 Pt (2 at 2.75 and 2 at 2.94 Å) and 4 Ca at 3.08 Å", "Pt3": "8 Pt (4 at 2.65, 2 at 2.66 and 2 at 3.19 Å) and 3 Ca (1 at 3.01, 1 at 3.02 and 1 at 3.08 Å)", "Pt4": "1 P at 2.25 Å, 7 Pt at 2.65 to 2.85 Å and 4 Ca (2 at 3.42 and 2 at 3.45 Å)", "Pt5": "8 Pt at 2.65 to 2.79 Å and 4 Ca (2 at 3.32 and 2 at 3.39 Å) [distorted icosahedron]", "P": "5 Pt (1 at 2.18, 2 at 2.25 and 2 at 2.42 Å) and 4 Ca at 3.33 Å"}, "lowest_mixture_of_other_formulas": [{"formula": "Ca2Pt7", "space_group": "R-3m", "share_of_atoms": 0.521, "formation_energy_eV_per_atom": -0.75, "structure_is_by_analogy": true}, {"formula": "CaPt8P2", "space_group": "C2/m", "share_of_atoms": 0.273, "formation_energy_eV_per_atom": -0.63, "structure_is_by_analogy": true}, {"formula": "CaPt3P", "space_group": "P4/nmm", "share_of_atoms": 0.207, "formation_energy_eV_per_atom": -0.967, "structure_is_by_analogy": true}], "energy_above_that_mixture_meV_per_atom": -28}, "structure": {"cell": {"a": 4.245, "b": 17.352, "c": 5.377}, "sites": [["Ca", "4d", 0, 0.1219, 0], ["Pt", "2a", 0, 0, 0.4884], ["Pt", "2b", 0.5, 0, 0.8659], ["Pt", "4d", 0, 0.2007, 0.5015], ["Pt", "4e", 0.5, 0.1095, 0.4965], ["Pt", "4e", 0.5, 0.2479, 0.757], ["P", "2b", 0.5, 0, 0.2708]], "relaxed_in": "r²SCAN", "before_relaxation": {"source": "a calculated one, made by putting other elements into a structure from the Materials Project or the Crystallography Open Database and relaxing it with the learned potential PET-OMat", "space_group": "Amm2", "cell": {"a": 4.268, "b": 17.507, "c": 5.427}, "sites": [["Ca", "4d", 0, 0.123, 0], ["Pt", "2a", 0, 0, 0.4965], ["Pt", "2b", 0.5, 0, 0.8723], ["Pt", "4d", 0, 0.2005, 0.5014], ["Pt", "4e", 0.5, 0.1096, 0.5032], ["Pt", "4e", 0.5, 0.2489, 0.7547], ["P", "2b", 0.5, 0, 0.2784]]}}, "notes_on_the_results": {"notes": ["The relaxed crystal is itself among the listed phases, one built by analogy with a form of Ce₂Pt₈P.", "No lower state came from starting with parallel spins."]}, "run_times": {"relaxation_and_ground_state": ["The learned potential PET-MAD, first guess at the structure, which DFT may not use (11 atoms): 12 s on 4 vCPUs (Intel Xeon).", "Our DFT code, r²SCAN single point, 4 runs (11 atoms): from 19 s (48 k-points, spin-polarised) to 62 s (432 k-points) on 4 vCPUs, summing to 2.3 min.", "Our DFT code, r²SCAN single point (11 atoms, 168 k-points, light settings): 2 s on one H100 GPU.", "Our DFT code, r²SCAN relaxation (11 atoms, 224 k-points, 5 steps): 32 s on 4 vCPUs (Intel Xeon 6975P-C).", "Our DFT code, r²SCAN single point with band energies (11 atoms, 240 k-points, bands at 202 k-points): 58 s on 4 vCPUs (AMD EPYC 9R45).", "Our DFT code, r²SCAN single point with density of states (11 atoms, 96 k-points, 768-point k-mesh for the density of states): 2.3 min on 4 vCPUs (AMD EPYC 7R43).", "Our DFT code, r²SCAN+SOC single point with density of states (11 atoms, 96 k-points, 768-point k-mesh for the density of states): 50 s on 16 vCPUs (AMD EPYC).", "Together these used 39 vCPU-minutes and 2 s of an H100."]}}